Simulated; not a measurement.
{"formula": "V2Co3Rh3", "space_group": "Pmmm", "property": "magnetocrystalline anisotropy and orbital moments", "method": {"name": "r²SCAN with spin–orbit coupling, in the projected form, by second variation, summed by tetrahedra", "program": "dft", "known_error": "On 20 ferromagnetic metals in our tests, given their measured structures and orders, it had the measured easy direction for 16 and the anisotropy constant within a factor of two for 10, but another order can reverse its sign. r²SCAN has no unique form for spins that can tilt. On 60 random magnets with small cells, in the DFT code but with smearing, older PAW data and coarser k-meshes, the spin–orbit part in its multicollinear form, which we trust less, differed from the projected form's by a median of 21%, and had the other sign for 6. In the projected form, second variation came within 10% of self-consistent runs for 56 of the 58 of those that had both."}, "notes": ["In the calculated order, spins are opposed in all of the Co1–V pairs at 2.58 Å and in all of the Co2–V pairs at 2.61 Å. An element's sites are numbered as they come in the structure. The real crystal's pattern can be another.", "The anisotropy is for 0 K, and includes the dipolar energy. We haven't tested the orbital moments against measurements.", "The remaining notes are on the crystal's structure and ground state.", "r²SCAN puts the magnetic metals Cr, Fe and Co too low in energy beside many of their compounds, so one that has been made can seem unstable, most of all where that element is among its competing phases.", "r²SCAN can give a metal moments that are too large, or that the real one lacks, and can choose the wrong order."], "caution": "Some of these results are doubtful; see the notes after them.", "values": {"anisotropy_constant_MJ_per_m3": 0.075, "anisotropy_energy_meV_per_magnetic_atom": 0.0094, "easy_axis": "b", "hard_axis": "a", "direction_is_clear_of_the_k_point_error": false, "spin_magnetisation_T": 0.4, "orbital_moments_μB": {"spins along b": {"V": -0.019, "Co1": 0.066, "Co2": 0.073, "Co3": 0.086, "Rh1": 0.03, "Rh2": 0.018}, "spins along c": {"V": -0.015, "Co1": 0.074, "Co2": 0.078, "Co3": 0.082, "Rh1": 0.037, "Rh2": 0.022}}}, "structure": {"cell": {"a": 3.598, "b": 3.683, "c": 7.537}, "sites": [["V", "2q", 0, 0, 0.2453], ["Co", "1b", 0.5, 0, 0], ["Co", "1e", 0, 0.5, 0], ["Co", "1g", 0, 0.5, 0.5], ["Rh", "1d", 0.5, 0, 0.5], ["Rh", "2t", 0.5, 0.5, 0.2415]], "relaxed_in": "r²SCAN", "starting_structure": "a calculated one from the Alexandria database"}, "ground_state": {"method": "r²SCAN", "program": "dft", "energy_above_hull_meV_per_atom": 38, "magnetic_order": "ferrimagnetic"}, "notes_on_the_results": {"notes": ["Spin–orbit coupling is added to the collinear state by second variation. In r²SCAN the spin moments within atomic spheres are V −1.11, Co1 1.64, Co2 1.72, Co3 1.91, Rh1 0.44, Rh2 0.27 μB. The magnetic atoms are taken to be those of V, Co1, Co2 and Co3.", "The easiest direction comes out as b. Spins along c cost 0.0094 meV per magnetic atom more, and along a, the hardest, 0.1224. The barrier between the first two is K = 0.075 MJ/m³, to within about 0.043 from the k-points and how they are summed. K is too near its error, so which direction is easier isn't settled.", "In meV per magnetic atom, the energy along c less that along b is made of −0.0103 from spin–orbit coupling in second variation with smearing, +0.0049 from removing the smearing and +0.0148 from the dipolar fields between the atoms (without a sample's shape). Half the change in each element's spin–orbit energy is V −0.0025, Co −0.0224, Rh +0.0161. That splits what two elements cause together equally between them, and would add up to the first part if second order were exact.", "Orbital moments are means over a site's atoms, projected on orthogonalised (Löwdin) atomic orbitals, in second variation, and positive where parallel to the atom's spin.", "The anisotropy field 2|K|/M would be 0.48 T and the hardness 0.78, but no field, magnetic hardness or energy product is given as a value, since K's sign isn't settled.", "The elements' parts nearly cancel, so second variation may be far off a self-consistent result.", "The dipolar part is summed over the spin density of the run without spin–orbit coupling. It leaves out each atom's field on itself, taking an atom to be all the points that lie nearest to it. With touching spheres as the atoms, it would be +0.0146 meV per magnetic atom, in place of +0.0148.", "In its projected form, r²SCAN sees the spin density only along the direction that is being tested, so a tilt of the spins away from that direction has no exchange field.", "The finest k-mesh has 3,920 points. The directions' energies are summed on it by tetrahedra, which have no smearing but converge more slowly with the k-mesh. The density, the spin and orbital moments and the elements' shares have a Gaussian smearing of 0.1 eV. The PAW data and the cutoff, of 561 eV, are the defaults of the DFT code."]}, "run_times": {"this_property": ["r²SCAN single point (8 atoms, 490 k-points, spin-polarised): 47 s on 4 vCPUs (Intel Xeon).", "NumPy and SciPy, dipolar sum over the spin density: 4 s on 4 vCPUs (Intel Xeon).", "r²SCAN single point with force-theorem magnetic anisotropy, continued from the converged state (8 atoms, 490 k-points, 3,920-point k-mesh for the non-self-consistent bands, spin-polarised): 7.6 min on 4 vCPUs (Intel Xeon).", "Together these used 34 vCPU-minutes."]}}